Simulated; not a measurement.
{"material": "amorphous SiO₂/largely crystalline HfO₂ with an oxide layer of 50% Ge and 50% Mo", "family": "dipole layers between amorphous silica and largely crystalline hafnia", "design": {"dopant": "Mo", "codopant": "Ge", "share": 50}, "added_cations_1e14_per_cm2": {"Ge": 3.63, "Mo": 3.63}, "method": "Learned potentials made this structure. NEP89 quenched the two films, and PET-MAD relaxed them, and then, with every mass set to 25 u, melted the middle of the stack at 5000 K, held it at 3200 K for 4.5 ps, cooled it to 1400 K in 9 ps and then to 100 K, and relaxed it. r²SCAN at 500 eV (PAW, Γ point, dipole correction) then relaxed it for up to 12 steps, towards 0.12 eV/Å. Atoms tagged 0 stayed where the potentials put them, and those tagged 2 moved as one body. The undoped stacks' and crystalline oxides' values were calculated beforehand in the DFT code, with the same PAW files. A threshold shift is the vacuum step of a blank, which is the same stack with a layer of HfO₂, less this stack's.", "check_against_measurements": "This method missed its check: for six elements, differences between mean shifts were 0.32 V off, where 0.25 was allowed and predicting no change gives 0.44. That supports a large change's direction, and not its size. The other quantities are unchecked. No measured shift was compared for Ge. No measured shift was compared for Mo.", "limits": "There is no silicon channel, gate metal or fixed charge, and the layer was put at the interface by hand. The potentials have no explicit long-range electrostatics. PET-MAD's energies favour large dipoles more than r²SCAN's do, so it probably exaggerates differences between layers. The slab's free faces can set its gap. The melt's height is fixed by an assumed volume for each oxide, which the added thickness mostly repeats.", "note": "This is one small glass. Its step scatters from glass to glass by 0.6 to 1.2 V, depending on the layer, so only the mean of many is a prediction. A state's shares are as the DFT code divides it among the atoms, and another division would give other shares.", "zero_of_the_shifts": "The blank only adds HfO₂ to HfO₂, which should shift nothing, yet its vacuum step lies 0.26 ± 0.05 V from that of the stack with no layer, for an unknown cause. So the zero of these shifts is unsure by about that much, and those from the blank were mostly more negative than the measured ones.", "threshold_shift_of_all_cells_V": {"mean": -0.362, "standard_error": 0.067, "cells": 127, "mean_from_the_stack_with_no_layer": -0.097}, "r2SCAN": {"vacuum_step_hafnia_less_silica_eV": -1.425, "slab_gap_eV": 2.336, "highest_filled_state_shares": {"Si": 0.0, "O": 0.94, "Hf": 0.06, "Ge": 0.0, "Mo": 0.01}, "lowest_empty_state_shares": {"Si": 0.02, "O": 0.39, "Hf": 0.0, "Ge": 0.01, "Mo": 0.58}, "threshold_shift_V": 0.021, "largest_force_left_eV_per_angstrom": 0.105, "dopants": {"Ge": {"effective_coordination_number": 3.93, "oxygen_bond_angstrom": 1.75, "share_of_its_oxygens_on_Si": 0.13, "share_of_its_oxygens_on_Hf": 0.6}, "Mo": {"effective_coordination_number": 3.76, "oxygen_bond_angstrom": 1.771, "share_of_its_oxygens_on_Si": 0.12, "share_of_its_oxygens_on_Hf": 0.38}}, "Si_O_Si_bridges": 45, "oxygens_on_one_Si": 7, "O_O_bonds": 0}, "structure_from_the_learned_potentials": {"cell_angstrom": [10.5, 10.5, 30.0], "elements": "Si O Si O O Si Si O Si O O O O Si O Si O O O O Si O Si O O Si Si Si O O O O Si O O Si O O O Si O O O Si O Si O O O O O O O Si Si O O O O O O O Si Si Si O Si O O Si O O O Hf O O O Hf Hf O Hf O O O O O O O O O O Hf O O O Hf O O O Hf O O O O O Hf O O O Hf O Hf O Hf Hf O Hf O O O O O Hf Hf O Hf Hf O O O Hf O Hf Hf O O Hf O O O Hf O Hf Hf O Ge O Ge O O O Mo O O O Ge O O O Mo O O O O O O Ge O Mo Mo O O", "tags": "0000110001101111111110100001111010101101010011010100110011100000000011001221112122121221222111111121221122212212212212111222111122122112212221111111111111111111111111111111", "positions_angstrom": [[4.75, 7.036, 8.722], [2.42, 5.132, 5.976], [0.911, 1.338, 6.241], [9.968, 1.146, 5.472], [9.005, 1.936, 12.364], [7.377, 5.665, 9.403], [4.015, 5.354, 6.354], [6.361, 6.863, 8.932], [9.177, 10.267, 5.905], [10.115, 8.147, 9.76], [7.723, 4.177, 12.766], [8.077, 5.046, 8.074], [7.851, 2.708, 18.596], [4.667, 0.732, 10.7], [6.541, 4.636, 10.387], [1.439, 7.277, 12.993], [1.019, 1.859, 11.472], [0.088, 6.95, 12.087], [4.263, 0.999, 9.153], [2.124, 8.755, 9.565], [1.479, 4.647, 9.463], [4.184, 5.686, 7.962], [3.234, 8.49, 10.728], [8.884, 2.545, 8.187], [4.571, 6.675, 5.565], [6.017, 2.934, 6.329], [1.333, 4.062, 6.569], [9.053, 3.346, 13.156], [2.533, 7.956, 12.051], [6.324, 6.354, 12.349], [1.761, 3.61, 16.13], [9.097, 10.41, 7.545], [1.251, 3.486, 11.572], [2.568, 8.235, 5.585], [4.188, 1.731, 11.862], [8.727, 3.839, 7.213], [1.084, 8.392, 14.134], [6.328, 0.919, 10.267], [7.56, 3.459, 6.124], [9.471, 7.337, 10.981], [10.188, 4.301, 6.576], [0.026, 4.017, 12.714], [1.618, 2.688, 5.735], [0.97, 7.788, 8.937], [2.492, 4.25, 10.693], [10.113, 1.074, 11.518], [4.386, 8.223, 7.661], [10.321, 10.204, 12.39], [6.209, 0.022, 7.58], [9.641, 0.754, 9.999], [0.701, 8.116, 7.403], [10.209, 9.089, 5.384], [0.214, 4.005, 10.256], [3.925, 2.898, 12.962], [6.171, 10.5, 5.95], [0.667, 1.459, 7.84], [8.595, 6.141, 10.367], [5.048, 4.042, 12.602], [4.154, 7.279, 10.175], [5.818, 1.536, 5.489], [7.659, 10.104, 5.375], [1.819, 3.884, 8.091], [4.148, 8.184, 6.039], [5.887, 1.155, 8.69], [1.2, 8.951, 6.099], [4.926, 4.071, 5.936], [9.696, 1.158, 8.431], [5.078, 9.391, 5.449], [1.342, 6.234, 9.145], [6.382, 4.714, 12.009], [1.77, 10.483, 6.11], [5.759, 2.565, 7.899], [3.011, 9.68, 19.527], [4.339, 2.523, 24.201], [0.338, 9.527, 22.613], [1.664, 0.878, 20.954], [7.432, 6.761, 14.781], [4.625, 8.969, 20.629], [7.005, 7.773, 23.098], [9.548, 0.446, 19.933], [4.341, 6.022, 24.2], [3.196, 0.774, 24.623], [5.798, 9.683, 19.353], [5.638, 7.772, 24.57], [0.369, 5.84, 19.587], [0.341, 6.025, 22.612], [5.589, 9.526, 22.614], [7.272, 4.244, 20.996], [0.386, 4.273, 24.567], [8.115, 2.523, 22.809], [8.117, 6.024, 22.807], [0.959, 4.514, 14.554], [6.739, 7.931, 20.988], [0.762, 9.728, 18.241], [2.42, 4.18, 20.971], [2.352, 6.081, 20.154], [3.744, 9.866, 14.59], [7.294, 0.87, 21.006], [8.445, 4.274, 24.62], [0.557, 9.568, 20.349], [5.586, 2.525, 22.614], [3.197, 7.774, 24.622], [6.059, 9.494, 16.163], [1.652, 7.893, 20.945], [0.336, 2.522, 22.61], [9.59, 2.522, 24.197], [3.194, 4.274, 24.625], [8.305, 8.212, 11.768], [5.636, 4.272, 24.57], [9.593, 9.522, 24.201], [2.456, 2.611, 18.709], [9.59, 6.022, 24.198], [0.389, 0.774, 24.57], [3.551, 2.394, 16.348], [1.754, 4.274, 23.097], [2.867, 9.524, 22.81], [9.749, 0.394, 17.287], [5.589, 6.023, 22.613], [7.026, 4.622, 16.568], [10.346, 3.229, 19.888], [10.261, 2.254, 17.383], [8.447, 0.775, 24.625], [4.341, 9.524, 24.199], [7.004, 0.774, 23.099], [2.443, 5.287, 18.418], [7.741, 9.697, 20.034], [9.326, 6.668, 18.677], [5.32, 6.896, 17.165], [2.864, 2.524, 22.812], [2.868, 6.022, 22.81], [8.515, 3.271, 16.775], [5.637, 0.775, 24.572], [1.753, 0.773, 23.095], [6.224, 5.913, 20.463], [10.191, 5.974, 14.99], [8.116, 9.524, 22.817], [1.755, 7.774, 23.096], [7.892, 10.206, 18.032], [8.446, 7.771, 24.624], [0.388, 7.775, 24.568], [7.003, 4.274, 23.096], [7.466, 6.245, 18.97], [0.79, 4.04, 18.307], [8.549, 2.54, 20.382], [9.309, 7.79, 17.0], [6.607, 0.471, 16.965], [2.337, 3.397, 12.984], [2.511, 9.836, 17.846], [3.157, 8.475, 16.966], [4.26, 1.801, 20.497], [9.424, 8.357, 19.912], [4.444, 8.703, 15.583], [7.978, 1.315, 16.191], [9.655, 4.891, 17.465], [8.905, 8.56, 14.259], [9.058, 7.16, 15.426], [1.994, 5.96, 13.702], [9.35, 3.369, 14.757], [5.228, 4.759, 19.118], [7.212, 7.727, 13.177], [2.584, 0.73, 16.861], [4.619, 7.326, 14.606], [4.093, 2.36, 14.476], [6.226, 9.064, 13.3], [10.387, 0.053, 15.448], [4.168, 9.747, 11.099], [10.357, 9.609, 14.022], [4.28, 7.026, 20.294], [2.686, 2.355, 20.445], [5.528, 5.219, 17.388], [5.282, 1.569, 17.132], [4.296, 4.33, 16.516]]}, "structure_after_r2SCAN": {"cell_angstrom": [10.5, 10.5, 30.0], "elements": "Si O Si O O Si Si O Si O O O O Si O Si O O O O Si O Si O O Si Si Si O O O O Si O O Si O O O Si O O O Si O Si O O O O O O O Si Si O O O O O O O Si Si Si O Si O O Si O O O Hf O O O Hf Hf O Hf O O O O O O O O O O Hf O O O Hf O O O Hf O O O O O Hf O O O Hf O Hf O Hf Hf O Hf O O O O O Hf Hf O Hf Hf O O O Hf O Hf Hf O O Hf O O O Hf O Hf Hf O Ge O Ge O O O Mo O O O Ge O O O Mo O O O O O O Ge O Mo Mo O O", "tags": "0000110001101111111110100001111010101101010011010100110011100000000011001221112122121221222111111121221122212212212212111222111122122112212221111111111111111111111111111111", "positions_angstrom": [[4.75, 7.036, 8.722], [2.42, 5.132, 5.976], [0.911, 1.338, 6.241], [9.968, 1.146, 5.472], [8.967, 1.955, 12.321], [7.371, 5.663, 9.393], [4.015, 5.354, 6.354], [6.361, 6.863, 8.932], [9.177, 10.267, 5.905], [10.1, 8.147, 9.728], [7.662, 4.197, 12.721], [8.077, 5.046, 8.074], [7.749, 2.838, 18.463], [4.635, 0.752, 10.675], [6.515, 4.63, 10.349], [1.379, 7.334, 12.97], [0.982, 1.874, 11.442], [0.025, 7.003, 12.072], [4.252, 1.001, 9.123], [2.112, 8.775, 9.546], [1.472, 4.657, 9.447], [4.184, 5.686, 7.962], [3.214, 8.509, 10.713], [8.884, 2.545, 8.187], [4.571, 6.675, 5.565], [6.017, 2.934, 6.329], [1.333, 4.062, 6.569], [9.002, 3.379, 13.082], [2.474, 8.012, 12.029], [6.275, 6.385, 12.273], [1.675, 3.709, 16.068], [9.097, 10.41, 7.545], [1.21, 3.499, 11.53], [2.568, 8.235, 5.585], [4.128, 1.766, 11.814], [8.727, 3.839, 7.213], [1.01, 8.429, 14.126], [6.299, 0.933, 10.274], [7.56, 3.459, 6.124], [9.426, 7.372, 10.949], [10.188, 4.301, 6.576], [-0.032, 4.054, 12.63], [1.618, 2.688, 5.735], [0.97, 7.788, 8.937], [2.466, 4.26, 10.682], [10.081, 1.086, 11.491], [4.386, 8.223, 7.661], [10.292, 10.218, 12.345], [6.209, 0.022, 7.58], [9.611, 0.746, 9.986], [0.701, 8.116, 7.403], [10.209, 9.089, 5.384], [0.193, 4.01, 10.203], [3.87, 2.934, 12.913], [6.171, 10.5, 5.95], [0.667, 1.459, 7.84], [8.583, 6.136, 10.367], [4.99, 4.08, 12.548], [4.135, 7.291, 10.17], [5.818, 1.536, 5.489], [7.659, 10.104, 5.375], [1.819, 3.884, 8.091], [4.148, 8.184, 6.039], [5.887, 1.155, 8.69], [1.2, 8.951, 6.099], [4.926, 4.071, 5.936], [9.696, 1.158, 8.431], [5.078, 9.391, 5.449], [1.355, 6.243, 9.145], [6.326, 4.747, 11.963], [1.77, 10.483, 6.11], [5.759, 2.565, 7.899], [2.939, 9.805, 19.354], [4.268, 2.673, 24.035], [0.268, 9.677, 22.447], [1.599, 1.009, 20.79], [7.338, 6.865, 14.69], [4.52, 9.107, 20.485], [6.934, 7.923, 22.933], [9.469, 0.57, 19.688], [4.271, 6.172, 24.034], [3.125, 0.924, 24.457], [5.694, 9.854, 19.239], [5.567, 7.922, 24.405], [0.308, 5.99, 19.426], [0.27, 6.175, 22.447], [5.519, 9.676, 22.449], [7.199, 4.398, 20.833], [0.316, 4.423, 24.402], [8.044, 2.673, 22.644], [8.047, 6.173, 22.642], [0.883, 4.569, 14.473], [6.652, 8.071, 20.83], [0.678, 9.829, 18.089], [2.334, 4.322, 20.8], [2.28, 6.228, 19.99], [3.559, 9.959, 14.383], [7.254, 1.01, 20.851], [8.375, 4.423, 24.455], [0.468, 9.696, 20.186], [5.516, 2.674, 22.448], [3.127, 7.924, 24.456], [5.899, 9.682, 15.976], [1.584, 8.045, 20.783], [0.265, 2.672, 22.444], [9.52, 2.672, 24.032], [3.124, 4.424, 24.46], [8.234, 8.261, 11.667], [5.566, 4.422, 24.404], [9.523, 9.672, 24.035], [2.389, 2.732, 18.552], [9.52, 6.172, 24.032], [0.318, 0.924, 24.404], [3.474, 2.524, 16.277], [1.683, 4.423, 22.931], [2.797, 9.674, 22.645], [9.629, 0.528, 17.222], [5.519, 6.173, 22.447], [6.941, 4.752, 16.401], [10.264, 3.362, 19.749], [10.161, 2.38, 17.257], [8.377, 0.925, 24.459], [4.27, 9.674, 24.034], [6.933, 0.923, 22.934], [2.378, 5.408, 18.272], [7.642, 9.824, 19.876], [9.249, 6.796, 18.536], [5.251, 7.044, 16.98], [2.794, 2.674, 22.646], [2.798, 6.172, 22.645], [8.412, 3.398, 16.654], [5.567, 0.925, 24.406], [1.683, 0.923, 22.93], [6.13, 6.058, 20.284], [10.077, 6.016, 14.862], [8.045, 9.674, 22.651], [1.685, 7.923, 22.931], [7.759, 10.305, 17.876], [8.376, 7.92, 24.459], [0.318, 7.925, 24.403], [6.933, 4.423, 22.931], [7.379, 6.403, 18.815], [0.706, 4.176, 18.164], [8.452, 2.701, 20.238], [9.252, 7.892, 16.861], [6.487, 0.604, 16.83], [2.276, 3.418, 12.954], [2.414, 9.941, 17.678], [3.052, 8.583, 16.796], [4.189, 1.988, 20.337], [9.331, 8.491, 19.772], [4.306, 8.834, 15.385], [7.862, 1.457, 16.072], [9.556, 5.021, 17.345], [8.832, 8.622, 14.148], [8.975, 7.222, 15.309], [1.934, 6.007, 13.658], [9.314, 3.42, 14.675], [5.147, 4.908, 18.936], [7.133, 7.804, 13.073], [2.515, 0.838, 16.707], [4.466, 7.433, 14.444], [4.063, 2.415, 14.426], [6.12, 9.124, 13.175], [10.28, 0.128, 15.387], [4.148, 9.765, 11.079], [10.3, 9.659, 13.985], [4.205, 7.162, 20.132], [2.603, 2.499, 20.293], [5.438, 5.365, 17.204], [5.192, 1.724, 17.078], [4.21, 4.489, 16.319]]}, "run_times": ["melt and quench of 2 cells with the learned potential PET-MAD, 64 runs (172 atoms): 2,213 to 8,244 s each on 4 vCPUs (AMD EPYC, Intel Xeon).", "r²SCAN relaxation, 128 runs (172 atoms): 115 to 1,035 s each on 16 vCPUs (AMD EPYC, Intel Xeon).", "HSE06 single point, 4 runs (172 atoms): 483 to 725 s each on 16 vCPUs (AMD EPYC, Intel Xeon)."]}